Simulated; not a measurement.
{"formula": "Pd5AgAs", "space_group": "P4/mmm", "property": "plasma frequency and Fermi velocity", "method": {"name": "r²SCAN", "program": "The DFT code and BoltzTraP2 26.3.1", "known_error": "In our tests on 28 metals, its plasma frequencies missed the measured ones by 13% in the median and were mostly too high, most of all in the magnets Fe and FeSn, at 1.7 and 2.6 times the measured."}, "notes": ["BoltzTraP2 interpolated the bands from 440 irreducible k-points. The sums over the Fermi surface are at 300 K, without spin–orbit coupling. The plasma frequency is Drude's, unscreened. All electrons are taken to have one mean free path λ, which isn't calculated. Correlations that make electrons heavier are left out."], "values": {"plasma_frequency_eV": 3.61, "rms_fermi_velocity_1e5_m_per_s": 4.75, "resistivity_times_mean_free_path_1e-16_ohm_m2": 18.7, "lowest_plasma_frequency_eV": 3.56, "highest_plasma_frequency_eV": 3.72, "resistivity_times_mean_free_path_along_best_axis_1e-16_ohm_m2": 16.3, "resistivity_times_mean_free_path_along_worst_axis_1e-16_ohm_m2": 20.1}, "structure": {"cell": {"a": 4.003, "c": 6.986}, "sites": [["Pd", "1a", 0, 0, 0], ["Pd", "4i", 0, 0.5, 0.2903], ["Ag", "1c", 0.5, 0.5, 0], ["As", "1d", 0.5, 0.5, 0.5]], "relaxed_in": "r²SCAN", "starting_structure": "a calculated one from the Alexandria database"}, "ground_state": {"method": "r²SCAN", "program": "dft", "energy_above_hull_meV_per_atom": 24, "magnetic_order": "none"}, "notes_on_the_results": {"notes": ["The plasma frequency is 3.56 eV in the ab plane and 3.72 along c, with a root mean square of 3.61. On their own k-mesh, these sums have 0.35 states per eV and atom at the Fermi level.", "The resistivity times λ is 20.1 × 10⁻¹⁶ Ω m² in the ab plane and 16.3 along c, with a harmonic mean of 18.7.", "The remaining notes are on the crystal's structure and ground state.", "The crystal lies 24 meV per atom above another structure of this formula, one built by analogy in space group P4/mmm too but with its atoms arranged differently."]}, "run_times": {"this_property": ["r²SCAN single point with band energies, 2 runs (7 atoms, 384 k-points): 13 s (bands at 75 k-points) and 16 s (bands at 180 k-points) on 4 vCPUs (AMD EPYC).", "r²SCAN single point with band energies, 3 runs (7 atoms, 384 k-points): from 7 s to 10 s (both of those: bands at 320 k-points) on 16 vCPUs (AMD EPYC), summing to 25 s.", "BoltzTraP2, band interpolation and Boltzmann transport, 3 runs (7 atoms, 6 bands): from 6 s (180 irreducible k-points) to 8 s (440 irreducible k-points) on 4 vCPUs (AMD EPYC), summing to 21 s.", "Together these used 10 vCPU-minutes."]}}